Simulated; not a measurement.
{"formula": "Mg2CdZnS4", "space_group": "I-42m", "property": "point defect", "of": {"defect": "Cd on Zn's site"}, "method": {"name": "r²SCAN supercell at one k-point, searched from several starting structures in PBEsol, corrected for its size, and set against HSE06's band edges", "program": "VASP 6.6.1, with our DFT code for the band edges and the permittivity, and pydefect 0.10.1 for the correction", "known_error": "This sort of defect wasn't checked systematically, but donors' levels deeper than 0.1 eV were 0.4 eV from measured ones on average, and anion vacancies' 0.6 eV; formation energies were 0.5 eV off for Schottky and Frenkel pairs, nearly all in halides, and a like calculation of neutral oxygen vacancies was 0.8 eV off."}, "notes": ["Charges from +2 to −2 were calculated, in a supercell of 48 atoms whose images lie 10.6 Å apart. There, at one mean-value k-point, away from Γ, VASP relaxed 16 defect structures with PBEsol, and then, with r²SCAN, the best at each charge that the defect held. A relaxation stops, often at its first step in the second functional, once it is predicted to gain under 4 meV more in the first or 8 meV in the second, and that gain is counted. One that runs out of steps may have up to 50 meV left. The size correction (after Kumagai and Oba) uses a static permittivity of 7.4 to 7.5 by axis.", "An electron that might trap itself beside it wasn't sought. Only the nearest neighbours are listed, so longer bonds may be left out. HSE06 often makes so wide a gap too narrow, by a few tenths of an eV or, in the widest, by over 2 eV, so levels may lie further from one edge or both than is given, and one just inside the true gap may be missed. The edges' error also passes into the formation energies of charged states, and of those with a shallow or localised carrier.", "The remaining notes are on the crystal's structure and ground state.", "The gap in r²SCAN is typically 20 to 30% too narrow, by our tests."], "structure": {"cell": {"a": 5.669, "c": 11.184}, "sites": [["Mg", "4d", 0, 0.5, 0.25], ["Cd", "2a", 0, 0, 0], ["Zn", "2b", 0, 0, 0.5], ["S", "8i", 0.2348, 0.2348, 0.3748]], "relaxed_in": "r²SCAN", "starting_structure": "a calculated one from the Alexandria database"}, "values": {"host_band_gap_eV": 3.46, "stable_charges": [0], "transition_levels": [], "formation_energy_with_fermi_level_at_valence_band_top_eV": {"+2": 0.32, "0": 0.06}, "formation_energy_with_fermi_level_in_mid_gap_eV": 0.06, "growth_for_these_energies": {"favours_the_defect": "most", "chemical_potentials_from_elements_at_0_K_eV": {"Cd": 0.0, "Zn": -0.34}, "in_equilibrium_with": ["the phases into which the crystal would decompose, in its place", "solid CdS from the Materials Project", "solid ZnS from the Materials Project"]}}, "ground_state": {"method": "r²SCAN", "program": "our DFT code", "energy_above_hull_meV_per_atom": 22, "magnetic_order": "none"}, "notes_on_the_results": {"notes": ["Aligned by the mean electrostatic potential, HSE06's valence-band top lies 0.44 eV below r²SCAN's, and its conduction-band bottom 0.12 eV above r²SCAN's, whose gap is 2.90 eV with the supercell's settings. Unless it is said below, a deep level stays put while those edges move, so its depth changes by that edge's shift.", "The defect is neutral at every Fermi level, with no level in the gap. No positive state was found to be stable in the gap (though the crossing (+2/0) lies only 0.13 eV inside the valence band).", "At a charge of 0, it has 4 S at 2.52 Å, where Zn had 4 S at 2.35 Å.", "At a charge of +2 it or the atoms near it can rearrange, but the best such structure that was found misses being stable by 0.26 eV where it comes nearest: it has 4 S at 2.40 to 2.67 Å, where Zn had 4 S at 2.35 Å, and lies 0.6 Å off the site, and 2 S atoms have moved 0.9 Å off their sites, and two S have formed a bond of 2.13 Å.", "These energies put the crystal 22 meV per atom above its competing phases of other formulas, which is within the functional's error, so it is taken as level with them, which narrows the chemical potentials' range or fixes them."]}, "run_times": {"this_property": ["Our DFT code, r²SCAN single point (8 atoms, 75 k-points): 8 s on 4 vCPUs (AMD EPYC).", "Our DFT code, HSE06 single point (8 atoms, 75 k-points): 28 s on 16 vCPUs (AMD EPYC).", "Our DFT code, r²SCAN single point with band energies (8 atoms, 5×5×5 k-mesh, bands at 4 k-points): 10 s on 4 vCPUs (AMD EPYC).", "Our DFT code, r²SCAN DFPT Γ-point phonons, permittivity and Born charges with their ground state (8 atoms, 75 k-points, further k-points of its own for the field's response): 15 s on 16 vCPUs (AMD EPYC).", "pydefect, finite-size charge corrections, 16 runs: 2 to 4 s each on 4 vCPUs (Intel Xeon), summing to 39 s.", "Its runs, timed or not, include those on the perfect crystal, and any on an element, but not those behind its hull of competing phases."]}}